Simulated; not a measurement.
{"formula": "La2Sn", "space_group": "I4/mmm", "property": "magnetic ground state among collinear orders", "method": {"name": "r²SCAN", "program": "dft", "known_error": "On metals with no moment on V to Ni or in an f shell in our tests, it told rightly whether a magnet has a net moment or is an antiferromagnet in 4 of 7, gave moments to 7 of 18 that have no magnetic order, and made weak magnets' moments several times too large. Its competing phases and elements may have used any of our builds. Put on one zero, their energies agreed within 0.13 meV per atom in nine of ten, but about one magnetic run in fifty ended in another state."}, "notes": ["The moments are spins alone, and a site's is that within a sphere whose radius is about 0.4 of its atom's shortest bond.", "The values leave out spin–orbit coupling.", "r²SCAN can give a metal moments that are too large, or that the real one lacks, and can choose the wrong order."], "caution": "Some of these results are doubtful; see the notes after them.", "structure": {"cell": {"a": 4.313, "c": 10.318}, "sites": [["La", "4e", 0, 0, 0.3495], ["Sn", "2a", 0, 0, 0]], "relaxed_in": "r²SCAN", "starting_structure": "a calculated one from the Alexandria database"}, "values": {"magnetic_order": "antiferromagnetic", "kind_of_order_is_decided_in_this_method": true, "net_moment_μB_per_formula_unit": 0.0, "site_moments_μB": {"La": [0.11, -0.11]}, "list_of_orders": [{"order": "spins opposed in all of the La–La pairs at 3.09 Å and none at 3.71 Å (0.2 μB on La)", "energy_meV_per_magnetic_atom": -5.9}, {"order": "the ground state's order (spins opposed in all of the La–La pairs at 3.09 Å and half at 3.71 Å)", "energy_meV_per_magnetic_atom": -5.4}, {"order": "parallel spins (0.3 μB on La)", "energy_meV_per_magnetic_atom": 0}, {"order": "no moments", "energy_meV_per_magnetic_atom": 42}]}, "ground_state": {"method": "r²SCAN", "program": "dft", "energy_above_hull_meV_per_atom": 47}, "notes_on_the_results": {"notes": ["By their coarse meshes of k-points, the list's energies can be several meV off.", "Another structure of this formula, one from Alexandria in space group Pnma, lies 46 meV per atom below the crystal.", "Spins are opposed in all of the La–La pairs at 3.11 Å and in half at 3.68 Å. The spins form (101) layers 1.2 to 2.8 Å apart, two up and two down.", "This is the lowest state found from 11 collinear starts. The list's distances and energies, per La, are from rougher runs with fewer k-points, on the structure relaxed from parallel spins. With the two compared states relaxed and with the full k-points, this state lies 7.1 meV per La below parallel spins. The order that is lowest in the list has no final run to set against this one, so the pattern of the opposed spins is in doubt.", "In its magnetic order, a distortion strains the crystal by up to 0.4%, which is averaged out in the structure that is given."]}}